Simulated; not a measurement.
{"formula": "BN", "space_group": "Fmm2", "property": "thermal expansion", "method": {"name": "harmonic phonons by finite displacements in r²SCAN+rVV10", "program": "Our DFT code for the forces and phonopy 4.13 for the interpolation, with our own scripts for the force constants and sums", "known_error": "In our tests of r²SCAN, 11 of 136 crystals with a measured structure had an imaginary mode, and in 7 crystals whose lowest mode was at 20i to 73i cm⁻¹, VASP's lay within 9 cm⁻¹ of it."}, "notes": ["Wavevectors q are in the reciprocal axes of the conventional cell.", "The remaining notes are on the crystal's structure and ground state.", "The gap in r²SCAN+rVV10 is typically 20 to 30% too narrow, by our tests."], "structure": {"cell": {"a": 2.502, "b": 6.587, "c": 4.327}, "sites": [["B", "4a", 0, 0, 0], ["N", "4a", 0, 0, 0.3335]], "relaxed_in": "r²SCAN+rVV10", "starting_structure": "a calculated one from the Materials Project"}, "values": {"mean_linear_expansion_at_300_K_1e-6_per_K": null}, "ground_state": {"method": "r²SCAN+rVV10", "program": "our DFT code", "energy_above_hull_meV_per_atom": 0, "magnetic_order": "none"}, "notes_on_the_results": {"notes": ["No expansion was calculated, since the quasi-harmonic approximation needs every phonon to be real.", "There are imaginary modes at 1 of the 12 wavevectors that were calculated. The lowest calculated mode is 43i cm⁻¹ at the zone-boundary point q = (0, 1, 0). It has 57% of its kinetic energy on N and 43% on B, and moves the atoms mostly along c. So the crystal would distort at 0 K, unless zero-point motion prevents it. Heat can make such a structure stable, which harmonic phonons can't show."]}, "run_times": {"this_property": ["Our DFT code, r²SCAN+rVV10 single point, 25 runs: from 5 s (2 atoms, 768 k-points) to 10 s (8 atoms, 192 k-points) on 4 vCPUs (AMD EPYC), summing to 2.9 min.", "Our DFT code, r²SCAN+rVV10 single point, 14 runs (16 atoms, 96 k-points): 4 to 7 s each on 16 vCPUs (AMD EPYC), summing to 80 s.", "Our DFT code, r²SCAN DFPT permittivity and Born charges with their ground state (2 atoms, 480 k-points, further k-points of its own for the field's response): 5 s on 4 vCPUs (Intel Xeon 6975P-C).", "phonopy, phonon spectrum and thermal properties from given force constants (2 atoms): 2 s on 4 vCPUs (Intel Xeon).", "phonopy, phonon density of states from given force constants (2 atoms): 3 s on 4 vCPUs (AMD EPYC).", "Together these used 34 vCPU-minutes."]}}